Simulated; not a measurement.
{"formula": "RbCuPuCl5", "space_group": "C2/c", "property": "Bader charges", "method": {"name": "r²SCAN+U (U = 1 eV on Pu), with Bader's analysis of the density", "program": "our DFT code", "known_error": "In our tests on over 100 crystals, our DFT code's and VASP's mean charges of an element differed by 0.01 e in the median, and by about 0.3 e at most, in perchlorates, where our DFT code's match a calculation with all the electrons."}, "notes": ["A Bader charge is not an oxidation state: in a salt it's usually smaller, and in an alloy it also counts how the atoms share the space.", "Our own script averages the atoms' charges, and gives any maximum of the density on a bond between two like atoms of a non-metal or metalloid to those atoms.", "The values leave out spin–orbit coupling.", "The remaining notes are on the crystal's structure and ground state.", "r²SCAN binds monovalent Cu in halides too weakly against divalent Cu and the metal, by 0.3 to 0.5 eV for each Cu atom in our tests against measurement. So it makes the real CuCl, CuBr and CuI unstable, and halides with less Cu too stable.", "r²SCAN+U can choose the wrong magnetic order, or give one to a crystal that really has none."], "caution": "The crystal's structure or ground state is in some doubt; see the notes after the results.", "structure": {"cell": {"a": 8.906, "b": 11.903, "c": 10.118, "beta": 112.54}, "sites": [["Rb", "4e", 0, 0.3571, 0.25], ["Cu", "4e", 0, 0.6935, 0.25], ["Pu", "4a", 0, 0, 0], ["Cl", "4e", 0, 0.0885, 0.25], ["Cl", "8f", 0.1119, 0.2058, 0.6155], ["Cl", "8f", 0.19, 0.4218, 0.9235]], "relaxed_in": "r²SCAN+U (U = 1 eV on Pu)", "starting_structure": "a calculated one from the Alexandria database"}, "values": {"mean_charges_e": {"Rb": 0.89, "Cu": 0.69, "Pu": 2.04, "Cl": -0.72}, "mean_basin_volumes_Å3": {"Rb": 29.4, "Cu": 15.4, "Pu": 20.7, "Cl": 34.4}}, "ground_state": {"method": "r²SCAN+U", "program": "our DFT code", "energy_above_hull_meV_per_atom": 53, "magnetic_order": "ferromagnetic", "kind_of_order_is_decided_in_this_method": false}, "notes_on_the_results": {"notes": ["The basins leave out 4% of the cell, where the density is under 0.001 electrons per bohr³.", "The remaining notes are on the crystal's structure and ground state.", "The ground state's moments on plutonium are the spins alone, without the orbital moments that spin–orbit coupling brings. The real moments on plutonium, and their order, may be quite different, or they may vanish.", "The magnetic order is undecided, since the lowest states are too close to rank with confidence."]}, "run_times": {"this_property": ["Our DFT code, r²SCAN+U single point with Bader charges (16 atoms, 96 k-points, spin-polarised): 66 s on 16 vCPUs (AMD EPYC)."]}}